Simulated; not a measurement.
{"formula": "MgSn3Cl8", "space_group": "C222", "property": "electric field gradients and quadrupole couplings", "method": {"name": "r²SCAN+rVV10", "program": "dft", "known_error": "In our tests on 74 crystals, 83 quadrupole couplings of various elements lay typically 10% from the measured ones, and within 25% four times in five, though small ones can be far off."}, "notes": ["The gradients are for atoms at rest. Vzz is the tensor's principal value of largest size. A coupling is the size of eQVzz/h, for the isotope's tabulated quadrupole moment Q (Stone, IAEA, INDC(NDS)-0833, 2021). A site's number counts its element's sites in the structure's order.", "Spin–orbit coupling is left out, which can move the gradients at and beside Sn. In our tests it moved some heavy elements' by next to nothing, and Bi's in Bi₂Se₃ by over half.", "The remaining notes are on the crystal's structure and ground state.", "The gap of a halide in r²SCAN+rVV10 is typically 25 to 35% too narrow, by our tests.", "With spin–orbit coupling a gap in r²SCAN+rVV10 is usually too narrow, so it needn't be nearer the real one than the gap without."], "caution": "Some of these results are doubtful; see the notes after them.", "structure": {"cell": {"a": 7.773, "b": 11.45, "c": 8.039}, "sites": [["Mg", "2a", 0, 0, 0], ["Sn", "2d", 0, 0, 0.5], ["Sn", "4k", 0.25, 0.25, 0.2434], ["Cl", "4g", 0, 0.2195, 0], ["Cl", "4h", 0, 0.2483, 0.5], ["Cl", "8l", 0.2302, 0.0026, 0.222]], "relaxed_in": "r²SCAN+rVV10", "starting_structure": "a calculated one from the Alexandria database"}, "values": {"sites": {"Mg": {"Vzz_1e21_V_per_m2": 0.059, "asymmetry": 0.49, "isotope": "25Mg", "quadrupole_coupling_size_MHz": 0.284, "highest_NQR_line_MHz": 0.082}, "Sn1": {"Vzz_1e21_V_per_m2": 3.58, "asymmetry": 0.26}, "Sn2": {"Vzz_1e21_V_per_m2": 3.09, "asymmetry": 0.44}, "Cl1": {"Vzz_1e21_V_per_m2": 9.45, "asymmetry": 0.94, "Vzz_axis": "towards a neighbouring Sn", "isotope": "35Cl", "quadrupole_coupling_size_MHz": 18.7, "highest_NQR_line_MHz": 10.6}, "Cl2": {"Vzz_1e21_V_per_m2": -9.43, "asymmetry": 0.77, "Vzz_axis": "at 89° to its shortest bond (to Sn)", "isotope": "35Cl", "quadrupole_coupling_size_MHz": 18.6, "highest_NQR_line_MHz": 10.2}, "Cl3": {"Vzz_1e21_V_per_m2": -2.3, "asymmetry": 0.88, "Vzz_axis": "at 40° to its shortest bond (to Mg)", "isotope": "35Cl", "quadrupole_coupling_size_MHz": 4.55, "highest_NQR_line_MHz": 2.56}}}, "ground_state": {"method": "r²SCAN+rVV10", "program": "dft", "energy_above_hull_meV_per_atom": 89, "magnetic_order": "none"}, "notes_on_the_results": {"notes": ["By Löwdin's projections, Cl1's p orbital along the axis of Vzz holds 1.70 electrons, and the two across it 1.92 each on average; Cl2's p orbital along the axis of Vzz holds 1.94 electrons, and the two across it 1.75 each on average; Cl3's p orbital along the axis of Vzz holds 1.90 electrons, and the two across it 1.81 each on average. These counts move charge from anions to cations, so they compare only between sites with like neighbours, and to about 0.03 electron. In our tests such counts followed large changes of a gradient, but not always those of about 10%.", "Where the asymmetry is near 1, Vzz's sign and axis say little."]}, "run_times": {"this_property": ["r²SCAN+rVV10 single point with electric field gradients (12 atoms, 128 k-points): 49 s on 4 vCPUs (Intel Xeon).", "r²SCAN+rVV10 single point (12 atoms, 128 k-points): 46 s on 4 vCPUs (Intel Xeon).", "Together these used 6.3 vCPU-minutes."]}}